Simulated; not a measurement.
{"material": "amorphous Si₃₄Sn₇Te₅₉", "family": "selector and phase-change alloys", "design": {"base": "Te", "second": "Si", "second_percent": 34, "third": "Sn", "third_percent": 7, "fourth": null, "fourth_percent": 0}, "nominal_atomic_percent": {"Si": 34.0, "Sn": 7.0, "Te": 59.0}, "method": "One cell of this glass, which learned potentials quenched from the melt and DFT then relaxed. One cell's values scatter about the glass's. The melts were cooled under a load, which was chosen to bring six trial glasses near their measured densities. So fast a quench leaves more disorder than a real glass has, and the composition may really crystallise or unmix. VASP then calculated the cells in r²SCAN+rVV10 at one k-point, without spin. A cell counts as relaxed if no force is over 0.15 eV/Å. A learned potential proposes how the ions follow a strain or a field, and directions in which it slides are pinned. That can leave one cell's modulus a fifth too high. The moduli are Voigt's averages, an upper bound. Neighbours are counted within 0.4 Å of the sum of their covalent radii but not across four-membered rings, and their means are over the atoms. The mean bond length averages each kind of bond's median. The formation energy is from the elements' crystals and molecules, whose runs had their own cutoff and k-meshes, with no correction. The electrons' responses are plain r²SCAN's. The spectrum is of independent electrons on a finer mesh, with the empty bands raised by HSE06's shift. Tauc's line is fitted where α is 100,000 to 400,000 per cm. The index is at 1550 nm, from that spectrum alone. The index leaves out the defects' absorption, below the Tauc gap or under 0.25 eV in r²SCAN. A nearly gapless cell's index can be a fifth from the others'.", "check_against_measurements": {"summary": "Against measurements on chalcogenide films and glasses, this method's mean error, and its root-mean-square error in a change, were: density 3% low and 4% (32 cases, and 1 with no value); Young's modulus 14% low and 20% (32 cases); index 7% high and 11% (18 cases); dielectric constant κ 4% high and 24% (8 cases, and 2 with no value); Tauc gap 22% low and 29% (27 cases). Over amorphous materials of all sorts, they were 1% high and 2% for 50 bond lengths, and 1% high and 13% for 53 coordination numbers. Between like materials the Tauc gap did no better than predicting no change. There were too few cases to judge dielectric constant κ. No formation energy or thermal conductivity was compared.", "properties": {"density": {"bar": "met", "least_change_taken_as_resolved": "10%"}, "Young's modulus": {"bar": "missed, with an error in a change of 20%, against a bar of 13% and 44% for predicting no change", "least_change_taken_as_resolved": "22%"}, "refractive index": {"bar": "missed, with an error in a change of 11%, against a bar of 3.5% and 22% for predicting no change", "least_change_taken_as_resolved": "13%"}, "mean bond length": {"bar": "missed, with an error in a change of 2.7% among films, against a bar of 2% and 22% for predicting no change", "least_change_taken_as_resolved": "4%"}, "mean coordination number": {"bar": "missed, with an error in a change of 13% (15% among films), against a bar of 10% and 69% for predicting no change", "least_change_taken_as_resolved": "17%"}}, "failed": {"Tauc gap, between like materials": "an error in a change of 29%, against a bar of 9% and 24% for predicting no change"}}, "atoms_in_the_cell": {"Si": 34, "Sn": 7, "Te": 59}, "density_g_per_cm3": 4.513, "youngs_modulus_gpa": 22.797, "mean_coordination": 2.84, "mean_bond_length_angstrom": 2.586, "formation_energy_ev_per_atom": -0.001, "bulk_modulus_gpa": 16.421, "shear_modulus_gpa": 8.985, "failures": [], "structure_from_the_learned_potential": {"cubic_cell_side_angstrom": 15.076, "positions_angstrom": {"Si": [[13.679, 12.159, 0.726], [11.004, 10.572, 5.827], [5.892, 8.366, 3.825], [5.972, 5.203, 2.968], [2.198, 11.345, 3.632], [0.784, 3.837, 9.06], [7.245, 2.259, 11.719], [2.416, 3.594, 10.772], [13.58, 11.191, 2.871], [6.841, 1.393, 3.449], [3.174, 11.024, 5.741], [2.702, 1.212, 10.84], [13.697, 1.967, 8.024], [8.775, 0.482, 11.783], [10.719, 6.939, 11.262], [5.247, 9.904, 5.555], [10.95, 0.582, 3.089], [11.819, 6.629, 15.02], [5.605, 13.504, 5.305], [7.789, 13.46, 11.96], [1.58, 11.609, 11.929], [11.118, 8.645, 8.46], [1.084, 13.323, 3.169], [13.375, 5.774, 2.78], [3.242, 9.597, 9.05], [4.444, 6.947, 2.649], [4.591, 13.774, 3.195], [8.468, 6.177, 11.374], [0.83, 13.873, 12.133], [10.215, 13.878, 14.948], [5.116, 3.103, 3.388], [6.069, 2.771, 9.784], [14.164, 5.001, 5.8], [12.538, 14.049, 15.069]], "Sn": [[13.119, 1.006, 4.744], [7.339, 7.549, 0.073], [12.296, 11.802, 11.743], [0.487, 8.339, 12.309], [4.094, 5.902, 6.535], [10.378, 12.895, 9.131], [4.406, 4.616, 14.268]], "Te": [[13.055, 10.376, 14.198], [10.317, 0.635, 9.832], [12.982, 7.036, 4.93], [14.804, 10.669, 10.475], [7.159, 11.538, 5.249], [2.614, 7.616, 10.419], [3.669, 11.689, 10.457], [12.799, 14.813, 7.474], [7.973, 3.442, 8.227], [7.572, 12.331, 9.762], [3.797, 13.131, 6.992], [15.051, 4.043, 3.622], [12.91, 10.089, 7.426], [5.553, 13.895, 13.03], [0.973, 14.753, 9.768], [11.79, 6.295, 9.045], [6.277, 14.791, 1.668], [4.742, 0.667, 9.38], [1.552, 9.81, 7.183], [13.436, 14.515, 12.68], [2.545, 0.186, 3.703], [1.647, 4.606, 12.927], [7.619, 9.358, 2.279], [2.084, 10.211, 13.896], [7.659, 6.095, 8.94], [12.467, 5.846, 12.7], [0.576, 5.97, 7.678], [9.349, 8.846, 6.674], [11.43, 9.959, 3.363], [0.487, 9.585, 3.118], [1.009, 2.121, 7.184], [7.482, 4.891, 0.962], [11.235, 4.935, 1.715], [10.082, 8.354, 14.544], [12.246, 3.461, 6.528], [13.741, 3.102, 10.263], [4.1, 3.099, 5.662], [4.182, 11.528, 2.096], [4.572, 4.76, 10.097], [14.072, 7.331, 0.898], [9.127, 2.436, 3.062], [5.498, 9.044, 7.96], [2.347, 0.461, 13.251], [12.74, 1.144, 1.277], [6.678, 7.657, 12.343], [9.29, 12.032, 13.51], [10.273, 12.939, 6.09], [7.074, 0.4, 5.777], [6.884, 6.318, 5.089], [4.096, 7.437, 0.238], [2.578, 6.968, 4.255], [3.434, 3.081, 1.481], [0.866, 13.269, 0.668], [14.029, 13.052, 4.535], [9.544, 1.067, 14.143], [8.94, 3.989, 12.482], [5.63, 1.653, 13.543], [9.919, 13.455, 2.363], [10.353, 9.402, 10.782]]}}, "structure_relaxed_by_dft": {"cubic_cell_side_angstrom": 15.077, "positions_angstrom": {"Si": [[13.634, 12.171, 0.67], [10.949, 10.62, 5.923], [5.955, 8.357, 3.77], [6.042, 5.16, 2.93], [2.199, 11.317, 3.626], [0.856, 3.902, 9.07], [7.229, 2.281, 11.688], [2.472, 3.623, 10.772], [13.543, 11.226, 2.845], [6.894, 1.352, 3.416], [3.202, 10.973, 5.696], [2.713, 1.245, 10.837], [13.733, 2.037, 8.001], [8.707, 0.467, 11.875], [10.765, 6.871, 11.381], [5.247, 9.823, 5.527], [11.064, 0.641, 3.08], [11.769, 6.586, 15.036], [5.615, 13.453, 5.241], [7.678, 13.465, 12.087], [1.549, 11.616, 11.946], [11.16, 8.621, 8.531], [1.099, 13.289, 3.148], [13.366, 5.948, 2.831], [3.187, 9.562, 9.027], [4.497, 6.897, 2.667], [4.619, 13.764, 3.138], [8.506, 6.169, 11.374], [0.852, 13.896, 12.137], [10.235, 13.909, 14.966], [5.196, 3.069, 3.367], [6.094, 2.748, 9.727], [14.226, 5.047, 5.795], [12.551, 14.093, 15.02]], "Sn": [[13.204, 1.078, 4.748], [7.17, 7.49, 0.028], [12.307, 11.822, 11.663], [0.227, 8.402, 12.084], [4.271, 5.883, 6.521], [10.267, 12.9, 9.315], [4.382, 4.542, 14.297]], "Te": [[12.898, 10.414, 14.141], [10.353, 0.607, 9.971], [13.087, 7.157, 5.028], [14.78, 10.857, 10.333], [7.162, 11.476, 5.278], [2.495, 7.585, 10.387], [3.672, 11.619, 10.49], [12.802, 14.884, 7.477], [7.953, 3.436, 8.109], [7.551, 12.232, 9.896], [3.789, 13.098, 6.925], [15.015, 4.146, 3.541], [12.863, 10.184, 7.5], [5.42, 13.917, 13.079], [0.982, 14.769, 9.762], [11.886, 6.299, 9.121], [6.338, 14.748, 1.621], [4.731, 0.657, 9.369], [1.534, 9.813, 7.136], [13.419, 14.494, 12.597], [2.547, 0.161, 3.653], [1.686, 4.623, 12.944], [7.641, 9.325, 2.155], [1.897, 10.062, 13.825], [7.756, 6.069, 8.913], [12.491, 5.681, 12.792], [0.643, 6.029, 7.676], [9.356, 8.819, 6.754], [11.39, 10.013, 3.464], [0.433, 9.599, 3.167], [1.069, 2.181, 7.189], [7.489, 4.842, 0.889], [11.17, 5.103, 1.901], [9.953, 8.143, 14.327], [12.281, 3.5, 6.479], [13.799, 3.133, 10.262], [4.315, 3.047, 5.704], [4.173, 11.499, 2.064], [4.629, 4.77, 10.092], [13.99, 7.45, 0.863], [9.155, 2.439, 3.088], [5.451, 8.965, 7.956], [2.263, 0.552, 13.27], [12.872, 1.155, 1.242], [6.658, 7.636, 12.282], [9.265, 12.052, 13.554], [10.195, 12.988, 6.353], [7.074, 0.342, 5.753], [6.979, 6.318, 5.033], [4.077, 7.398, 0.246], [2.643, 6.972, 4.306], [3.42, 3.068, 1.537], [0.898, 13.145, 0.63], [14.024, 13.095, 4.492], [9.321, 1.053, 14.29], [8.997, 3.955, 12.411], [5.516, 1.76, 13.463], [10.055, 13.482, 2.404], [10.451, 9.342, 10.888]]}}, "run_times": ["melt and quench on a learned NEP in LAMMPS, and an anneal on PET-MAD-S 1.6, 6 runs (100 atoms): 632 to 651 s each on 4 vCPUs (Intel Xeon).", "r²SCAN+rVV10 relaxation in VASP, 6 runs (100 atoms): 840 to 2,911 s each on 16 vCPUs (AMD EPYC).", "r²SCAN response to a field in VASP, 4 runs (100 atoms): 2,096 to 3,834 s each on 16 vCPUs (AMD EPYC, Intel Xeon).", "r²SCAN+rVV10 force constants in VASP, 4 runs (100 atoms): 720 to 1,224 s each on 16 vCPUs (AMD EPYC, Intel Xeon).", "r²SCAN+rVV10 elastic constants in VASP, 6 runs (100 atoms): 1,089 to 2,353 s each on 16 vCPUs (AMD EPYC).", "HSE06 levels in VASP, 4 runs (100 atoms): 158 to 1,251 s each on 16 vCPUs (AMD EPYC).", "r²SCAN optical spectrum in VASP, 4 runs (100 atoms): 663 to 1,163 s each on 16 vCPUs (AMD EPYC)."]}